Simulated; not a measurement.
{"material": "amorphous Si₇₈La₂₂ oxynitride with 47% N", "family": "silicate glasses and oxynitrides", "design": {"base": "Si", "second": "La", "second_percent": 22, "third": null, "third_percent": 0, "fourth": null, "fourth_percent": 0, "nitrogen": 47}, "nominal_atomic_percent": {"La": 8.69, "N": 28.43, "O": 32.05, "Si": 30.83}, "method": "One cell of this glass, which learned potentials quenched from the melt and DFT then relaxed. One cell's values scatter about the glass's. Springs kept the hot anions from pairing. So fast a quench leaves more disorder than a real glass has, and the composition may really crystallise or unmix. VASP then calculated the cells in r²SCAN+rVV10 at one k-point, without spin. A cell counts as relaxed if no force is over 0.15 eV/Å. A learned potential proposes how the ions follow a strain or a field, and directions in which it slides are pinned. That can leave one cell's modulus a fifth too high. The moduli are Voigt's averages, an upper bound. Neighbours are counted within 1.32 times the cation's usual distance to its three nearest anions, and their means are over the cations. The mean bond length averages each kind of bond's median. The formation energy is from the elements' crystals and molecules, whose runs had their own cutoff and k-meshes, with no correction. The electrons' responses are plain r²SCAN's. The spectrum is of independent electrons on a finer mesh, with the empty bands raised by HSE06's shift. Tauc's line is fitted where α is 30,000 to 200,000 per cm, and no gap is given where it ends well below the cells' lowest transitions. The index is at 633 nm, from ε∞ in a finite field, with that spectrum's dispersion.", "check_against_measurements": {"summary": "Against measurements on dense films and bulk glasses of oxides and oxynitrides, this method's mean error, and its root-mean-square error in a change, were: density 1% low and 5% (45 cases); Young's modulus 18% low and 21% (29 cases); index 1% high and 3% (34 cases); dielectric constant κ 3% low and 37% (76 cases); Tauc gap 13% low and 23% (31 cases, and 1 with no value). Over amorphous materials of all sorts, they were 1% high and 2% for 50 bond lengths, and 1% high and 13% for 53 coordination numbers. No formation energy or thermal conductivity was compared.", "properties": {"density": {"bar": "met", "least_change_taken_as_resolved": "12%"}, "Young's modulus": {"bar": "missed, with an error in a change of 21% (23% among films), against a bar of 11% and 64% for predicting no change", "least_change_taken_as_resolved": "26%"}, "refractive index": {"bar": "missed, with an error in a change of 4.1% among films, against a bar of 3.5% and 19% for predicting no change", "least_change_taken_as_resolved": "7%"}, "dielectric constant κ": {"bar": "missed, with an error in a change of 37% (45% among films), against a bar of 15% and 90% for predicting no change", "least_change_taken_as_resolved": "45%"}, "Tauc gap": {"bar": "missed, with an error in a change of 23%, against a bar of 9% and 39% for predicting no change", "least_change_taken_as_resolved": "26%"}, "mean bond length": {"bar": "missed, with an error in a change of 2.7% among films, against a bar of 2% and 22% for predicting no change", "least_change_taken_as_resolved": "4%"}, "mean coordination number": {"bar": "missed, with an error in a change of 13% (15% among films), against a bar of 10% and 69% for predicting no change", "least_change_taken_as_resolved": "17%"}}}, "atoms_in_the_cell": {"La": 9, "N": 29, "O": 32, "Si": 31}, "density_g_per_cm3": 3.839, "youngs_modulus_gpa": 117.246, "mean_coordination": 4.775, "mean_bond_length_angstrom": 2.035, "formation_energy_ev_per_atom": -2.198, "bulk_modulus_gpa": 87.029, "shear_modulus_gpa": 45.962, "failures": [], "structure_from_the_learned_potential": {"cubic_cell_side_angstrom": 10.97, "positions_angstrom": {"La": [[1.986, 7.091, 10.767], [9.329, 5.367, 5.54], [7.723, 10.517, 4.721], [8.654, 10.836, 9.468], [6.746, 2.9, 2.694], [10.718, 1.918, 3.818], [4.401, 9.14, 2.6], [1.902, 4.674, 7.134], [4.613, 9.879, 9.875]], "N": [[6.52, 5.888, 8.708], [7.536, 8.317, 9.858], [4.395, 4.569, 8.78], [8.198, 7.626, 5.442], [10.321, 3.213, 10.143], [8.127, 10.077, 1.138], [1.543, 1.913, 5.513], [10.508, 8.74, 6.153], [9.074, 6.978, 7.857], [4.109, 2.304, 10.434], [9.163, 5.767, 9.98], [3.956, 6.805, 7.261], [1.936, 0.129, 10.159], [0.229, 4.671, 0.892], [6.54, 1.488, 0.843], [1.532, 0.422, 3.203], [10.464, 0.558, 0.745], [4.492, 9.616, 7.359], [0.747, 10.813, 7.459], [3.438, 10.725, 5.066], [4.605, 4.581, 2.756], [1.421, 8.769, 4.092], [10.16, 4.424, 7.596], [3.459, 4.927, 5.352], [3.292, 5.089, 0.336], [8.679, 9.922, 7.246], [10.936, 9.454, 9.864], [5.861, 9.405, 0.83], [3.95, 7.859, 4.69]], "O": [[10.16, 6.452, 2.49], [6.153, 0.142, 3.041], [5.501, 3.219, 4.803], [3.605, 7.187, 1.708], [0.824, 2.447, 7.953], [4.276, 7.4, 9.729], [10.16, 9.95, 2.975], [2.115, 8.504, 6.388], [0.575, 6.336, 5.602], [1.955, 3.779, 9.654], [8.699, 1.092, 2.803], [3.753, 0.149, 1.016], [7.857, 7.308, 1.362], [3.411, 2.379, 3.794], [5.897, 6.223, 5.282], [7.674, 2.107, 5.108], [2.372, 8.811, 8.794], [9.951, 0.396, 5.382], [10.7, 4.292, 3.703], [0.785, 6.249, 8.799], [3.172, 1.065, 7.468], [6.489, 8.434, 3.612], [5.607, 0.988, 6.292], [9.227, 1.712, 8.169], [6.51, 3.446, 7.203], [1.919, 5.574, 2.676], [6.578, 3.264, 9.814], [1.771, 2.303, 0.773], [7.716, 5.895, 3.522], [6.111, 0.63, 9.354], [8.532, 4.652, 1.355], [1.214, 9.385, 1.381]], "Si": [[1.565, 1.303, 7.054], [2.886, 9.072, 4.984], [2.907, 1.228, 0.178], [0.36, 5.222, 2.521], [10.192, 5.868, 8.566], [6.103, 4.202, 8.585], [10.244, 2.899, 8.422], [4.232, 0.117, 6.605], [1.218, 10.06, 8.924], [2.533, 1.113, 4.358], [6.947, 7.167, 4.459], [0.846, 9.891, 2.942], [8.581, 6.141, 2.15], [3.375, 8.39, 7.516], [9.648, 4.548, 0.071], [10.261, 10.374, 6.607], [7.375, 8.625, 0.522], [0.759, 7.918, 5.449], [8.973, 8.285, 6.768], [4.81, 6.29, 8.692], [6.595, 10.886, 1.476], [3.551, 3.928, 10.162], [6.343, 2.432, 5.946], [9.401, 10.923, 1.836], [5.819, 1.89, 10.35], [4.079, 3.865, 4.185], [0.912, 3.398, 10.89], [4.281, 6.425, 5.525], [0.586, 10.418, 0.173], [7.934, 6.819, 9.204], [3.495, 5.549, 1.937]]}}, "structure_relaxed_by_dft": {"cubic_cell_side_angstrom": 10.955, "positions_angstrom": {"La": [[1.925, 7.094, 10.764], [9.273, 5.338, 5.548], [7.725, 10.505, 4.715], [8.614, 10.832, 9.453], [6.722, 2.894, 2.695], [10.696, 1.9, 3.803], [4.372, 9.15, 2.607], [1.906, 4.635, 7.103], [4.589, 9.882, 9.862]], "N": [[6.522, 5.882, 8.695], [7.535, 8.315, 9.833], [4.393, 4.561, 8.773], [8.198, 7.607, 5.417], [10.307, 3.205, 10.12], [8.116, 10.051, 1.144], [1.566, 1.935, 5.498], [10.502, 8.735, 6.136], [9.075, 6.961, 7.836], [4.106, 2.314, 10.44], [9.154, 5.746, 9.957], [3.954, 6.777, 7.251], [1.944, 0.128, 10.151], [0.212, 4.649, 0.911], [6.549, 1.483, 0.836], [1.545, 0.417, 3.195], [10.46, 0.562, 0.761], [4.477, 9.603, 7.359], [0.761, 10.799, 7.447], [3.446, 10.711, 5.057], [4.61, 4.606, 2.753], [1.438, 8.754, 4.093], [10.151, 4.404, 7.58], [3.446, 4.921, 5.338], [3.264, 5.109, 0.331], [8.667, 9.902, 7.229], [10.925, 9.432, 9.853], [5.847, 9.398, 0.829], [3.968, 7.86, 4.699]], "O": [[10.137, 6.445, 2.483], [6.148, 0.151, 3.043], [5.478, 3.226, 4.813], [3.558, 7.207, 1.706], [0.835, 2.432, 7.946], [4.273, 7.412, 9.7], [10.151, 9.94, 2.986], [2.117, 8.469, 6.396], [0.543, 6.314, 5.596], [1.947, 3.771, 9.643], [8.675, 1.084, 2.799], [3.758, 0.157, 1.033], [7.826, 7.276, 1.342], [3.421, 2.381, 3.754], [5.897, 6.2, 5.283], [7.687, 2.181, 5.064], [2.374, 8.795, 8.803], [9.938, 0.416, 5.388], [10.646, 4.28, 3.708], [0.792, 6.24, 8.787], [3.197, 1.086, 7.443], [6.477, 8.424, 3.602], [5.644, 0.978, 6.271], [9.224, 1.693, 8.13], [6.518, 3.428, 7.208], [1.909, 5.562, 2.693], [6.579, 3.272, 9.821], [1.769, 2.3, 0.788], [7.694, 5.873, 3.515], [6.089, 0.64, 9.335], [8.505, 4.633, 1.352], [1.211, 9.356, 1.38]], "Si": [[1.581, 1.301, 7.032], [2.889, 9.059, 5.002], [2.905, 1.234, 0.188], [0.349, 5.214, 2.533], [10.186, 5.845, 8.545], [6.102, 4.202, 8.583], [10.238, 2.886, 8.402], [4.252, 0.113, 6.588], [1.221, 10.047, 8.915], [2.546, 1.122, 4.34], [6.934, 7.152, 4.453], [0.856, 9.873, 2.948], [8.557, 6.123, 2.143], [3.38, 8.358, 7.531], [9.626, 4.525, 0.066], [10.252, 10.365, 6.605], [7.354, 8.609, 0.515], [0.755, 7.895, 5.438], [8.97, 8.267, 6.743], [4.81, 6.279, 8.681], [6.583, 10.87, 1.474], [3.539, 3.937, 10.152], [6.351, 2.442, 5.93], [9.386, 10.897, 1.834], [5.812, 1.898, 10.345], [4.068, 3.87, 4.165], [0.909, 3.392, 10.882], [4.274, 6.417, 5.516], [0.579, 10.398, 0.175], [7.934, 6.815, 9.187], [3.488, 5.559, 1.932]]}}, "run_times": ["melt and quench on the learned potential PET-MAD-S 1.6 (with VASP's single points, to correct its pressure), 6 runs (99 to 104 atoms): 3,085 to 7,212 s each on 4 vCPUs (AMD EPYC, Intel Xeon).", "r²SCAN+rVV10 relaxation in VASP, 6 runs (99 to 104 atoms): 270 to 687 s each on 16 vCPUs (AMD EPYC, Intel Xeon).", "r²SCAN response to a field in VASP, 4 runs (99 to 104 atoms): 1,511 to 1,944 s each on 16 vCPUs (AMD EPYC, Intel Xeon).", "r²SCAN+rVV10 force constants in VASP, 4 runs (99 to 104 atoms): 556 to 1,379 s each on 16 vCPUs (AMD EPYC, Intel Xeon).", "r²SCAN+rVV10 elastic constants in VASP, 6 runs (99 to 104 atoms): 833 to 2,032 s each on 16 vCPUs (AMD EPYC, Intel Xeon).", "HSE06 levels in VASP, 4 runs (99 to 104 atoms): 123 to 256 s each on 16 vCPUs (Intel Xeon).", "r²SCAN optical spectrum in VASP, 4 runs (99 to 104 atoms): 689 to 1,900 s each on 16 vCPUs (AMD EPYC, Intel Xeon)."]}